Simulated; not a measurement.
{"step": "Pt(CH3)3(Cp)* + H* → Pt(CH3)3* + CpH*", "abbreviations": {"CpH": "cyclopentadiene, C5H6", "Cp": "cyclopentadienyl, C5H5"}, "face": "PtSi(011)", "about": "Part of a network of reactions for the thermal atomic layer deposition of PtSi on itself. The slab was cut from the crystal at rev-vdW-DF2's lattice (a = 5.657, b = 3.626, c = 5.967 Å), and is 8.2 Å thick, with its lowest 50% of atoms held and Si outermost. In rev-vdW-DF2 it had the lowest surface energy of 37 endings of 9 low-index faces that aren't polar, each in its smallest cell, at chemical potentials midway between those of the film's equilibria with its two neighbouring solids. In rev-vdW-DF2's tests of this slab with Cl, CO and an adatom, a finer k-mesh than the energies' moved an energy of adsorption by up to 0.02 eV (1.4%), and more held layers by 0.11 eV (9.7%), where the percentages are of those energies' mean size.", "method": "Plane-wave PAW DFT in our DFT code. rev-vdW-DF2 made the structures and vibrations, from starts that learned potentials proposed, and r²SCAN+rVV10, optB88-vdW and RPBE are single points on those structures. optB88-vdW is close kin to rev-vdW-DF2, so their agreement shows little, and RPBE has no dispersion, so it binds large fragments too weakly. A star marks what is adsorbed. Each fragment is alone in its cell on a clean face, where a film that grows is crowded and rough. Energies are electronic, with no zero-point energy unless they say so. The slab is Pt48Si48, with its lowest 48 atoms held, in a cell of 1.58 nm² by 27.5 Å, with a dipole correction. Its k-mesh is 2×2 shifted for structures and 2×2 shifted for energies, which are extrapolated from a Gaussian smearing of 0.2 eV. Each energy had a search for lower electronic states. rev-vdW-DF2's also tested for a magnet, and the other methods have spin only where it found one. Wavenumbers are with the slab held still, so by the reduced mass the stretch of a bond to one of its atoms is too low, by up to about half where that atom is much the lighter. Reactants and products are each at their lowest found, and apart, from runs that aren't among those timed here. For a metal complex that any cycle doses, a whole silane, H2, O2, O3 and N2O, that is only among the forms in which it lands from the gas. Atoms count as bonded within 1.22 times the sum of their covalent radii plus 0.1 Å, and hollows of different stacking aren't told apart.", "search": "The learned potential PET-MAD began 64 scans, and refined the lowest, which it also tried at 24 other places. Another learned potential climbed from 32 copies of the lowest tops. DFT tried 2 of the lowest paths, and a lower one may exist. Moves between sites and conformers are taken to be faster than the step. One calculator jumped between all these structures, which is the likely cause of any warning on its trajectory's energy.", "known_errors": ["Against 15 barriers of small molecules on Ru, Rh, Ir and NiAl, derived from measurements (three are those of functionals that match molecular beams, one of them RPBE), the mean absolute error was 0.41 eV (46% of the mean size) in rev-vdW-DF2, 0.50 (55%) in r²SCAN+rVV10, 0.35 (39%) in optB88-vdW and 0.16 (18%) in RPBE. On average rev-vdW-DF2 put the 7 from the gas 0.56 eV (77%) too low, the 5 splittings on the surface 0.29 eV (31%) too low and the 3 recombinations 0.28 eV (22%) too high. In rev-vdW-DF2, 29 differences between them of over 0.2 eV (0.87 on average) were 58% off, and 86% had the right sign. So rev-vdW-DF2 missed our pass mark (0.2 eV and 25%, with differences under 50% off and 85% right in sign). RPBE met it. Trends between faces are barely tested. No measured case had a halogen, a precursor or a large ligand, or was on Mo or a silicide.", "In all 26 whole reactions that were checked against tabulated enthalpies (of metal halides, carbonyls and RuO₄), all four methods put the way from the gaseous precursor to the film too far uphill, by a mean 1.6 to 1.9 eV a molecule (47% to 57% of the mean size). Their spread doesn't show this error, and how it's shared among the steps is unknown.", "A random 162 steps were searched again on PET-MAD alone, about three times as hard and from another seed. In rev-vdW-DF2 its top was over 0.1 eV lower (about 14% of a typical barrier) in 24, and that much higher in 11. Only 10 of the lower ones were converged saddles that lead to the products, and those were at most 0.5 eV lower.", "As a test of the program alone, VASP made r²SCAN+rVV10 single points on the same structures for 1099 steps of smaller fragments without spin. Its barriers differed from our DFT code's by a mean 0.004 eV (0.6% of their mean size), and by at most 0.03."], "outcome": "On the lowest proposed path DFT couldn't converge this step's saddle, so the barrier is only an estimate, which may be too high or too low. The top is no stationary point: DFT relaxed it with its reacting coordinates held where PET-MAD's path was highest, and with springs on any other bond within the adsorbate that was about to part. ", "reaction_energy_eV": {"rev-vdW-DF2": -2.29, "r²SCAN+rVV10": -2.53, "optB88-vdW": -2.24, "RPBE": -1.82, "range": "0.71 eV, 32% of their mean size (0.29 eV without RPBE)", "signs": "agree"}, "in_rev-vdW-DF2": {"apart": {"Pt(CH3)3(Cp)*": "C to 1 Si", "H*": "H to 1 Si", "Pt(CH3)3*": "Pt to 2 Pt and 2 Si", "CpH*": "C to 1 Si (×2)"}, "at_the_top": {"bonds_to_the_slab_Å": {"C16–Si(s)": [2.0], "C22–Si(s)": [2.04], "H24–Pt(s)": [1.69]}, "own_bonds_Å": {"Pt1–C2": 2.08, "Pt1–C6": 2.05, "Pt1–C10": 2.05, "Pt1–C14": 2.36, "C14–C16": 1.52, "Pt1–C18": 2.4, "C16–C18": 1.51, "Pt1–C20": 2.26, "C18–C20": 1.39, "Pt1–C22": 2.46, "C14–C22": 1.52, "C20–C22": 1.51}, "bader_charge_e": -0.64, "bader_charges_e": {"Pt1": 0.48, "C2": -0.09, "C6": -0.1, "C10": -0.04, "C14": -0.2, "C16": -0.47, "C18": -0.07, "C20": -0.1, "C22": -0.49}, "work_function_eV": {"clean": 5.07, "with_it": 4.08}, "d_band_centre_of_the_bonded_atoms_when_clean_eV": -3.28, "largest_move_of_a_slab_atom_Å": 0.12, "wavenumbers_cm-1": "609i 28 36 61 80 89 97 106 122 135 157 188 202 210 218 242 271 392 454 511 546 553 570 639 698 760 765 782 791 809 817 823 830 843 863 871 889 925 938 977 990 1070 1077 1165 1193 1209 1211 1216 1245 1307 1397 1398 1406 1413 1423 1425 1448 1458 2909 2928 2933 2949 2969 3009 3023 3029 3038 3047 3063 3099 3109 3115"}}, "notes": ["Pt(CH3)3(Cp)* is taken as it lands from the gas, with no full bond from its Pt to the slab. A form with one may be much lower, and may be the one in which it lands on another face."], "run_times": ["a search for a fragment's poses with the learned potential PET-MAD (119 atoms): 1,479 s on 16 vCPUs (Intel Xeon).", "a search for a step's saddles with the learned potential PET-MAD (120 atoms): 6,090 s on 16 vCPUs (Intel Xeon).", "rev-vdW-DF2 search for a saddle and its ends in our DFT code, with the learned potential PET-MAD choosing the steps (120 atoms): 17,848 s on 16 vCPUs (Intel Xeon).", "rev-vdW-DF2 relaxation of a slab in our DFT code (96 atoms): 43 s on 16 vCPUs (AMD EPYC).", "rev-vdW-DF2 single point on a slab in our DFT code, with a search for lower electronic states, 3 runs (96 to 120 atoms): 36 to 480 s each on 16 vCPUs (AMD EPYC, Intel Xeon).", "r²SCAN+rVV10 single point on a slab in our DFT code, with a search for lower electronic states, 2 runs (96 to 120 atoms): 139 to 187 s each on 16 vCPUs (AMD EPYC).", "optB88-vdW single point on a slab in our DFT code, with a search for lower electronic states, 2 runs (96 to 120 atoms): 39 to 59 s each on 16 vCPUs (AMD EPYC).", "RPBE single point on a slab in our DFT code, with a search for lower electronic states, 2 runs (96 to 120 atoms): 25 to 122 s each on 16 vCPUs (AMD EPYC, Intel Xeon).", "searches for saddles and their ends with a learned potential, and not DFT (120 atoms): 35 s on one shared H100.", "rev-vdW-DF2 force constants of an adsorbate by finite differences in our DFT code, 4 runs (120 atoms): 808 to 2,059 s each on 16 vCPUs (AMD EPYC, Intel Xeon)."]}